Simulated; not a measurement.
{"formula": "CsAsBrF3", "space_group": "P-1", "property": "refractive index and optical absorption", "method": {"name": "r²SCAN by independent particles, moved to HSE06's gap, without excitons, local fields, phonons or spin–orbit coupling", "program": "dft", "known_error": "In our tests on 54 crystals with direct gaps over 1.2 eV, it missed the refractive index measured below the gap by 3% on average, while Abbe numbers were about a quarter too high, and absorption near the edge was often only half the measured."}, "notes": ["Local fields, which are strong in a molecule or a molecular ion, would lower the index most along its bonds, and can halve the birefringence.", "The onsets rest on HSE06's gap, which is too narrow in such halides, and leave out excitons, which lower a real edge and so take back part of that error. In our tests on five, that gap lay from 1.5 eV under the measured edge of absorption to 0.3 above it.", "Coordinates of k are in the reciprocal axes of the conventional cell.", "The remaining notes are on the crystal's structure and ground state.", "The gap of a halide in r²SCAN is typically 25 to 35% too narrow, by our tests."], "caution": "Some of these results are doubtful; see the notes after them.", "structure": {"cell": {"a": 4.91, "b": 8.19, "c": 8.865, "alpha": 115.59, "beta": 97.34, "gamma": 107.05}, "sites": [["Cs", "2i", -0.0029, 0.3331, 0.1751], ["As", "2i", 0.34, 0.1476, 0.7111], ["Br", "2i", 0.5041, 0.7897, 0.5861], ["F", "2i", 0.2709, 0.7411, 0.1972], ["F", "2i", 0.3023, 0.1305, 0.9034], ["F", "2i", 0.328, 0.3852, 0.8056]], "relaxed_in": "r²SCAN", "starting_structure": "a calculated one from the Open Quantum Materials Database"}, "values": {"refractive_index_at_long_wavelengths": 1.68, "electronic_permittivity": 2.84, "refractive_index_at_589_nm": 1.72, "refractive_index_at_589_nm_by_polarisation": {"at 52° from a": 1.61, "at 38° from a": 1.76, "at 32° from b": 1.78}, "birefringence_at_long_wavelengths": 0.146, "birefringence_at_589_nm": 0.169, "abbe_number": 28, "onset_of_direct_absorption_at_1_per_μm_eV": 5.32, "onset_above_band_gap_eV": 0.03, "onset_of_direct_absorption_at_10_per_μm_eV": 5.38, "direct_absorption_at_589_nm_per_μm": 0, "efficiency_of_an_ideal_solar_cell_0.5_μm_thick_by_direct_absorption_percent": 0.0}, "ground_state": {"method": "r²SCAN", "program": "dft", "energy_above_hull_meV_per_atom": 0, "magnetic_order": "none"}, "notes_on_the_results": {"notes": ["Every transition is moved up by 0.69 eV, which makes the least direct gap 5.32 eV, as in HSE06. The band gap in HSE06 is 5.29 eV, and without phonons nothing is absorbed between the two.", "The transition across r²SCAN's least direct gap, at a point near k = (0.02, 0.43, −0.4), is allowed: its Kane energy 2|p|²/m is 1.13 eV, as a mean over polarisations.", "Some polarisation reaches 1 per μm at 5.32 eV, and at 5.57 eV all of them do, a spread of 0.24 eV. The first polarisation lies at 22° from b and the last at 54° from c, 89° apart.", "Up to 12 eV, the mean ε₂, smoothed by 0.1 eV, has peaks of 5.3 at 6.2 eV, 2.0 at 8.0 eV and 2.0 at 8.8 eV.", "Spin–orbit coupling, which is left out, narrows the band gap by 0.06 eV, and may move the onsets by as much.", "The remaining notes are on the crystal's structure and ground state.", "Started from a learned potential's guess instead, DFT relaxes the crystal into another form, with space group C2/m and 23.91 Å³ per atom, which is 5 meV per atom lower."]}, "run_times": {"this_property": ["HSE06 single point with band energies (12 atoms, 24 k-points, bands at 8 k-points): 20 s on 16 vCPUs (AMD EPYC).", "r²SCAN single point with independent-particle optics (12 atoms, 72 k-points, 36-point k-mesh for the optics, 107 bands, k·p interpolation between the k-points): 57 s on 4 vCPUs (AMD EPYC).", "r²SCAN single point with independent-particle optics (12 atoms, 72 k-points, 1 k-point for the optics, 31 empty bands): 29 s on 4 vCPUs (AMD EPYC).", "Together these used 11 vCPU-minutes."]}}